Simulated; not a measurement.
{"formula": "DyErCu2O2Se2", "space_group": "P4mm", "property": "band gap", "method": {"name": "HSE06, without phonons or spin–orbit coupling", "program": "our DFT code", "known_error": "In our tests on 80 compounds of Cu or Ag, HSE06 missed the measured gap by 0.35 eV on average, and was usually too narrow."}, "notes": ["Real 4f levels can lie within the gap, and absorb light below it.", "The remaining notes are on the crystal's structure and ground state.", "Dy and Er are calculated as trivalent, with their 4f electrons held in the core, so those moments and levels are left out. Their PAW files are pslibrary's, regenerated with an added f projector that was set by agreement with VASP."], "values": {"band_gap_eV": 2.37, "gap_type": "direct", "valence_top_at": "Γ", "conduction_bottom_at": "Γ", "least_direct_gap_eV": 2.37}, "structure": {"cell": {"a": 3.844, "c": 8.725}, "sites": [["Dy", "1a", 0, 0, 0], ["Er", "1b", 0.5, 0.5, 0.2543], ["Cu", "2c", 0.5, 0, 0.6276], ["O", "2c", 0.5, 0, 0.13], ["Se", "1a", 0, 0, 0.4446], ["Se", "1b", 0.5, 0.5, 0.8117]], "relaxed_in": "r²SCAN", "starting_structure": "a calculated one from the Open Quantum Materials Database"}, "ground_state": {"method": "r²SCAN", "program": "our DFT code", "energy_above_hull_meV_per_atom": 14, "band_gap_eV": 1.7, "magnetic_order_without_4f_moments": "none"}, "run_times": {"this_property": ["Our DFT code, HSE06 single point with band energies (8 atoms, 72 k-points, bands at 2 k-points): 43 s on 16 vCPUs (Intel Xeon)."]}}